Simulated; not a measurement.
{"formula": "ScPdSb", "space_group": "F-43m", "property": "point defect", "of": {"defect": "Te on Sb's site"}, "method": {"name": "r²SCAN supercell at one k-point, searched from several starting structures in PBEsol, corrected for its size, and set against HSE06's band edges", "program": "VASP 6.6.1, with our DFT code for the band edges and the permittivity, and pydefect 0.10.1 for the correction", "known_error": "Twenty donors' levels were 0.15 eV from measured ones on average, but the seven deeper than 0.1 eV were 0.4 off and the worst 1.4; formation energies were 0.5 eV off for Schottky and Frenkel pairs, nearly all in halides, and a like calculation of neutral oxygen vacancies was 0.8 eV off."}, "notes": ["Charges from +1 to −1 were calculated, in a supercell of 48 atoms whose images lie 11.0 Å apart. There, at one mean-value k-point, away from Γ, VASP relaxed ten defect structures with PBEsol, and then, with r²SCAN, the best at each charge that the defect held. A relaxation stops, often at its first step in the second functional, once it is predicted to gain under 4 meV more in the first or 8 meV in the second, and that gain is counted. One that runs out of steps may have up to 50 meV left. The size correction (after Kumagai and Oba) uses a static permittivity of 19.4.", "Only the nearest neighbours are listed, so longer bonds may be left out."], "caution": "Some of these results are doubtful; see the notes after them.", "values": {"host_band_gap_eV": 0.47, "stable_charges": [1, 0], "further_charges_may_be_stable": true, "transition_levels": [{"charges": "+1/0", "above_valence_band_eV": 0.44, "below_conduction_band_eV": 0.03, "kind": "shallow donor"}], "formation_energy_with_fermi_level_at_valence_band_top_eV": {"+1": 0.37, "0": 0.81}, "formation_energy_with_fermi_level_in_mid_gap_eV": 0.61, "growth_for_these_energies": {"favours_the_defect": "most", "chemical_potentials_from_elements_at_0_K_eV": {"Te": -0.88, "Sb": -0.74}, "in_equilibrium_with": ["solid ScPd₃ from the Materials Project", "solid Sc₂Te₃ from the Materials Project"]}}, "structure": {"cell": {"a": 6.342}, "sites": [["Sc", "4a", 0, 0, 0], ["Pd", "4c", 0.25, 0.25, 0.25], ["Sb", "4b", 0.5, 0.5, 0.5]], "relaxed_in": "r²SCAN", "starting_structure": "a calculated one from the Materials Project"}, "ground_state": {"method": "r²SCAN", "program": "our DFT code", "energy_above_hull_meV_per_atom": 0, "magnetic_order": "none"}, "notes_on_the_results": {"notes": ["Aligned by the mean electrostatic potential, HSE06's valence-band top lies 0.02 eV below r²SCAN's, and its conduction-band bottom 0.10 eV above r²SCAN's, whose gap is 0.34 eV with the supercell's settings. These values leave out spin–orbit coupling, which narrows the ground state's gap by 0.06 eV. Unless it is said below, a deep level stays put while those edges move, so its depth changes by that edge's shift.", "The level (+1/0) is shallow: no deeper state of its electron was found by a search that began in PBEsol, and a hydrogen-like model with a calculated band mass of 0.82 free-electron masses binds it by roughly 0.03 eV.", "At a charge of +1, it has 4 Pd at 2.75 Å and 6 Sc at 3.21 Å, where Sb had 4 Pd at 2.75 Å and 6 Sc at 3.17 Å.", "This method can miss carriers that trap themselves on low-spin Co in its oxides, so it may miss one on Pd here, and a shallow level may in truth be deep. At a charge of −1 the extra electrons spread widely from each of the search's usual starting structures that settled in PBEsol, whose conduction band lies too low. So four distorted starting structures were relaxed again at a k-point where that band lies 0.43 eV higher. None gave a settled structure with those electrons localised in the gap. A DX centre isn't ruled out.", "The remaining notes are on the crystal's structure and ground state.", "Without spin–orbit coupling, a narrow gap in r²SCAN of a compound of Sb, Te, Hg or Tl can be too wide as well as too narrow."]}, "run_times": {"this_property": ["Our DFT code, r²SCAN single point (3 atoms, 5×5×5 k-mesh): 5 s on 4 vCPUs (AMD EPYC).", "Our DFT code, HSE06 single point with band energies (3 atoms, 6×6×6 k-mesh, bands at 1 k-point): 17 s on 16 vCPUs (AMD EPYC).", "Our DFT code, r²SCAN single point with band energies (3 atoms, 7×7×7 k-mesh, bands at 4 k-points): 6 s on 4 vCPUs (AMD EPYC).", "Our DFT code, r²SCAN DFPT Γ-point phonons, permittivity and Born charges with their ground state (3 atoms, 7×7×7 k-mesh, further k-points of its own for the field's response): 25 s on 4 vCPUs (AMD EPYC).", "pydefect, finite-size charge corrections, 9 runs: 2 to 3 s each on 4 vCPUs, summing to 24 s.", "Its runs, timed or not, include those on the perfect crystal, and any on an element, but not those behind its hull of competing phases."]}}